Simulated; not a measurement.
{"formula": "HfO2", "space_group": "P4_2/mnm", "property": "point defect", "of": {"defect": "interstitial O"}, "method": {"name": "r²SCAN supercell at one k-point, searched from several starting structures in PBEsol, relaxed in VASP, given its energies by single points in our DFT code, corrected for its size, and set against HSE06's band edges", "program": "VASP 6.6.1 for the supercells' structures, with our DFT code for their energies, our DFT code for the band edges and the permittivity, and pydefect 0.10.1 for the correction", "known_error": "This sort of defect wasn't checked systematically, but donors' levels deeper than 0.1 eV were 0.4 eV from measured ones on average, and anion vacancies' 0.6 eV; formation energies were 0.5 eV off for Schottky and Frenkel pairs, nearly all in halides, and a like calculation of neutral oxygen vacancies was 0.8 eV off. All those tests but the oxygen vacancies' had VASP's energies for the supercells, and not our DFT code's. The cells weren't relaxed again in our DFT code, which would usually change the energies only slightly."}, "notes": ["Charges from 0 to −2 were calculated, in a supercell of 72 atoms whose images lie 9.7 Å apart. There, at one mean-value k-point, away from Γ, VASP relaxed eleven defect structures with PBEsol, and then, with r²SCAN, the best at each charge that the defect held. A relaxation stops, often at its first step in the second functional, once it is predicted to gain under 4 meV more in the first or 8 meV in the second, and that gain is counted. One that runs out of steps may have up to 50 meV left. The size correction (after Kumagai and Oba) uses a static permittivity of 25 to 29 by axis.", "The remaining notes are on the crystal's structure and ground state.", "The gap in r²SCAN is typically 20 to 30% too narrow, by our tests."], "caution": "Some of these results are doubtful; see the notes after them.", "structure": {"cell": {"a": 4.838, "c": 3.22}, "sites": [["Hf", "2a", 0, 0, 0], ["O", "4f", 0.3051, 0.3051, 0]], "relaxed_in": "r²SCAN", "starting_structure": "a calculated one from the Materials Project"}, "values": {"host_band_gap_eV": 5.63, "stable_charges": null, "transition_levels": [{"charges": "0/-2", "above_valence_band_eV": 2.12, "below_conduction_band_eV": 3.52}], "formation_energy_with_fermi_level_at_valence_band_top_eV": {"0": 2.61, "-2": 6.84}, "formation_energy_with_fermi_level_in_mid_gap_eV": 1.21, "growth_for_these_energies": {"favours_the_defect": "most", "chemical_potentials_from_elements_at_0_K_eV": {"O": -1.1}, "in_equilibrium_with": ["O₂ gas at 1000 K and 1 bar"]}, "opposite_growth": {"chemical_potentials_from_elements_at_0_K_eV": {"O": -5.6}, "in_equilibrium_with": ["solid Hf₃O (structure by analogy)"], "adds_to_formation_energy_eV": 4.5}}, "ground_state": {"method": "r²SCAN", "program": "our DFT code", "energy_above_hull_meV_per_atom": 41, "magnetic_order": "none"}, "notes_on_the_results": {"notes": ["Aligned by the mean electrostatic potential, HSE06's valence-band top lies 0.69 eV below r²SCAN's, and its conduction-band bottom 0.47 eV above r²SCAN's, whose gap is 4.47 eV with the supercell's settings. These values leave out spin–orbit coupling, which hardly changes the ground state's gap. Unless it is said below, a deep level stays put while those edges move, so its depth changes by that edge's shift.", "The formation energies and levels are from single points in our DFT code with r²SCAN, at the same k-point, on the structures that VASP relaxed: the perfect cell's and the defect's at charges of 0, −1 and −2, and also as the trapped hole distorts it. The elements' energies are our DFT code's too, as the chemical potentials are. The structures, the spins, the orbitals that decide which states count and the relaxation that follows a capture are VASP's. So are r²SCAN's own gap and band edges above.", "The level (0/−2) takes more than one electron at once (negative U), and there the charge −1 lies 0.26 eV higher with its hole self-trapped (and its self-interaction taken out).", "At a charge of −2, it has 4 Hf at 2.20 to 2.24 Å and 4 O at 2.24 to 2.61 Å, and one O atom has moved 1.1 Å away from it. At a charge of 0, it has 1 O at 1.51 Å, and one O atom has moved 0.8 Å away from it.", "From its element at 0 K, whatever else that would form, it costs 1.10 eV less.", "The following capture's numbers are only for information, and aren't settled, since one of its two states is never stable. At a charge of −1 the defect can capture an electron from the conduction-band bottom, which frees 3.78 eV. The atoms then move, by 5.4 amu^½ Å in mass-weighted distance, and give 1.84 eV to phonons, so the emission peaks at 1.93 eV. Of that relaxation, 0.42 eV is the correction for the cell's size, mostly for the ions' polarisation beyond it. The motion and its forces are only those within the cell. By the forces that set off that motion, the phonons' mean energy is 65 meV, and so the Huang–Rhys factor is 28. That makes the band 0.82 eV wide at half its height in the cold, and 0.88 eV at 300 K. The two states' parabolas cross 0.51 eV up, which is the classical barrier to capture without light. Any error in HSE06's gap passes into these energies. This capture is at the level (−1/−2), 1.86 eV above the valence-band top and 3.78 eV below the conduction-band bottom. That isn't among the levels above, since the state at a charge of −1 misses being stable by 0.26 eV where it comes nearest. In that state the hole traps itself. It is shared by two O, which close from 2.24 to 1.97 Å and hold 38% of its orbital each.", "No run was made at a positive charge, since the search stops where PBEsol shows no level of the defect's own for more holes, so such a state isn't ruled out.", "A separate search, for the crystal's doping limits, found this defect lower, with a formation energy at the valence-band top of 12.17 eV at a charge of −3 (for a charged state, that is VASP's energy plus the two codes' difference in this study). So which charges are stable isn't settled, nor is any level or energy that this undercuts.", "These numbers aren't settled, and are only for information. The charges that came out stable are 0 and −2.", "With the Fermi level at the valence-band top, the formation energy is 4.99 eV at a charge of −1. By these runs that charge is never stable.", "O₂ is taken as no richer than at 1000 K and 1 bar, and all else is at 0 K. With the Fermi level less than 2.21 eV below the conduction-band bottom its energy is below zero, so it would form until it had pushed the Fermi level back.", "Only the nearest neighbours are listed, so longer bonds may be left out. HSE06 often makes so wide a gap too narrow, by a few tenths of an eV or, in the widest, by over 2 eV, so levels may lie further from one edge or both than is given, and one just inside the true gap may be missed. The edges' error also passes into the formation energies of charged states, and of those with a shallow or localised carrier.", "The remaining notes are on the crystal's structure and ground state.", "The crystal lies 41 meV per atom above another structure of this formula, a measured one (COD 1528988) in space group P2_1/c."]}, "run_times": {"this_property": ["Our DFT code, r²SCAN single point (6 atoms, 175 k-points): 6 s on 4 vCPUs (Intel Xeon).", "Our DFT code, HSE06 single point with band energies (6 atoms, 64 k-points, bands at 1 k-point): 12 s on 16 vCPUs (Intel Xeon).", "Our DFT code, r²SCAN single point with band energies (6 atoms, 250 k-points, bands at 4 k-points): 4 s on 4 vCPUs (Intel Xeon).", "Our DFT code, r²SCAN DFPT Γ-point phonons, permittivity and Born charges with their ground state (6 atoms, 175 k-points, further k-points of its own for the field's response): 26 s on 4 vCPUs (Intel Xeon).", "pydefect, finite-size charge corrections, 15 runs: 2 to 5 s each on 4 vCPUs (AMD EPYC), summing to 35 s.", "Our DFT code, r²SCAN single point, 5 runs (1 k-point): from 20 s (72 atoms) to 49 s (73 atoms, spin-polarised, charged cell) on 4 vCPUs (Intel Xeon), summing to 2.3 min.", "Our DFT code, r²SCAN single point with band energies (6 atoms, 250 k-points, bands at 22 k-points): 21 s on 4 vCPUs (Intel Xeon).", "Its runs, timed or not, include those on the perfect crystal, and any on an element, but not those behind its hull of competing phases."]}}